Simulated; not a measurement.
{"formula": "Ca2Mg(PO4)2·2H2O", "space_group": "P-1", "property": "point defect", "of": {"defect": "Mg vacancy"}, "method": {"name": "r²SCAN supercell at one k-point, searched from several starting structures in PBEsol, corrected for its size, and set against HSE06's band edges", "program": "VASP 6.6.1, with our DFT code for the band edges and the permittivity, our DFT code for the search for higher spins, and pydefect 0.10.1 for the correction", "known_error": "This sort of defect wasn't checked systematically, but donors' levels deeper than 0.1 eV were 0.4 eV from measured ones on average, and anion vacancies' 0.6 eV, and localised holes were up to 0.8 eV too deep; formation energies were 0.5 eV off for Schottky and Frenkel pairs, nearly all in halides, and a like calculation of neutral oxygen vacancies was 0.8 eV off."}, "notes": ["Charges from +4 to −2 were calculated, in a supercell of 95 atoms whose images lie 10.1 Å apart. There, at one mean-value k-point, away from Γ, VASP relaxed 57 defect structures with PBEsol, and then, with r²SCAN, the best at each charge that the defect held. A relaxation stops, often at its first step in the second functional, once it is predicted to gain under 4 meV more in the first or 8 meV in the second, and that gain is counted. One that runs out of steps may have up to 50 meV left. The size correction (after Kumagai and Oba) uses a static permittivity of 7.0 to 9.0 by axis.", "The remaining notes are on the crystal's structure and ground state.", "The gap in r²SCAN is typically 20 to 30% too narrow, by our tests."], "caution": "Some of these results are doubtful; see the notes after them.", "values": {"host_band_gap_eV": 7.47, "stable_charges": null, "transition_levels": [{"charges": "+2/+1", "above_valence_band_eV": null, "below_conduction_band_eV": null}, {"charges": "+1/-1", "above_valence_band_eV": null, "below_conduction_band_eV": null}, {"charges": "-1/-2", "above_valence_band_eV": 2.36, "below_conduction_band_eV": 5.11, "kind": "hole localised at the defect"}], "formation_energy_with_fermi_level_at_valence_band_top_eV": {"+2": 2.05, "+1": 2.47, "0": 3.7, "-1": 4.79, "-2": 7.16}, "formation_energy_with_fermi_level_in_mid_gap_eV": -0.32, "growth_for_these_energies": {"favours_the_defect": "most", "chemical_potentials_from_elements_at_0_K_eV": {"Mg": -5.8}, "in_equilibrium_with": ["O₂ gas at 1000 K and 1 bar", "solid H₂O from the Materials Project", "solid CaHPO₄ from the Materials Project"]}, "opposite_growth": {"chemical_potentials_from_elements_at_0_K_eV": {"Mg": -4.42}, "in_equilibrium_with": ["H₂ gas at 1000 K and 1 bar", "solid Ca₅(PO₄)₃(OH) from the Materials Project", "solid Mg₂(PO₄)(OH) from the Materials Project", "solid Mg₇(PO₄)₂(OH)₈ from the Materials Project"], "adds_to_formation_energy_eV": 1.39}, "unpaired_electrons": {"+2": 0, "+1": 1, "-1": 1, "-2": 0}, "capture_of_a_carrier": {"charge_before": -1, "captures": "electron", "zero_phonon_line_eV": 5.11, "relaxation_energy_eV": 2.11, "mean_phonon_energy_meV": 101, "huang_rhys_factor": 20.9, "classical_barrier_to_nonradiative_capture_eV": 1.06, "emission_peak_if_radiative_eV": 3.0, "emission_width_at_300_K_eV": 1.11}}, "structure": {"cell": {"a": 5.438, "b": 5.718, "c": 6.779, "alpha": 107.44, "beta": 97.22, "gamma": 108.65}, "sites": [["Ca", "2i", 0.3479, 0.6987, 0.2391], ["Mg", "1a", 0, 0, 0], ["H", "2i", 0.0803, 0.1698, 0.6831], ["H", "2i", 0.1457, 0.1231, 0.3974], ["P", "2i", 0.3359, 0.6658, 0.7559], ["O", "2i", 0.0686, 0.9497, 0.2779], ["O", "2i", 0.1063, 0.666, 0.8719], ["O", "2i", 0.2799, 0.3769, 0.6144], ["O", "2i", 0.3655, 0.8425, 0.6244], ["O", "2i", 0.4038, 0.2543, 0.0713]], "relaxed_in": "r²SCAN", "starting_structure": "a measured one from the Crystallography Open Database"}, "ground_state": {"method": "r²SCAN", "program": "our DFT code", "energy_above_hull_meV_per_atom": 0, "magnetic_order": "none"}, "notes_on_the_results": {"notes": ["Aligned by the mean electrostatic potential, HSE06's valence-band top lies 0.83 eV below r²SCAN's, and its conduction-band bottom 0.30 eV above r²SCAN's, whose gap is 6.35 eV with the supercell's settings. Unless it is said below, a deep level stays put while those edges move, so its depth changes by that edge's shift.", "The level (+1/−1) isn't settled, since if the localised hole comes out too deep, it comes out too near the valence band. The crossing (+1/−2) doesn't depend on that, and lies 1.56 eV above the valence-band top. At the level (−1/−2) the hole is localised on a pair of O that were 3.02 Å apart. Its energy is taken from the orbital that it empties, in the distorted cell with that orbital filled, since r²SCAN would spread it out, and moves with the valence-band top from r²SCAN to HSE06.", "At a charge of −2, one H atom nearby moves 1.9 Å towards the site, and then has 1 O at 0.97 Å. At a charge of +1, with one unpaired electron and 59% of the atoms' spin on one O, one H atom nearby moves 3.6 Å, into the empty site, and then has 1 O at 1.01 Å, and two O have formed a bond of 1.38 Å. At a charge of +2, one H atom nearby moves 3.6 Å, into the empty site, and then has 1 O at 0.98 Å, and two O have formed a bond of 1.37 Å. At a charge of −1 the defect has the localised hole. It is shared by two O, which close from 3.02 to 2.20 Å and hold 45% of its orbital each.", "At a charge of 0 it or the atoms near it can rearrange, but the best such structure that was found misses being stable by 0.07 eV where it comes nearest: one H atom nearby moves 3.4 Å, into the empty site, and then has 1 O at 1.06 Å, and two O have formed a bond of 1.48 Å.", "Where a closed shell's last filled and first empty orbitals lay close in energy and were at least partly localised, our DFT code relaxed it in r²SCAN both without spin and as a triplet. For the charge of +4, where they lay 0.47 eV apart, the triplet was then relaxed in VASP too, and there it lies 0.07 eV lower than the closed shell, and so takes its place. So the spin at +4 is unsure in r²SCAN. The same test on that triplet gave a quintet, which lies 1.03 eV higher than the triplet once the spread carriers have moved with the band edges (0.20 eV higher before). No state with opposed spins and no net moment was sought.", "At a charge of −1 the defect can capture an electron from the conduction-band bottom, which frees 5.11 eV. The atoms then move, by 3.5 amu^½ Å in mass-weighted distance, and give 2.11 eV to phonons, so the emission peaks at 3.00 eV. Of that relaxation, 0.45 eV is the correction for the cell's size, mostly for the ions' polarisation beyond it. The motion and its forces are only those within the cell. By the forces that set off that motion, the phonons' mean energy is 101 meV, and so the Huang–Rhys factor is 21. That makes the band 1.09 eV wide at half its height in the cold, and 1.11 eV at 300 K. The two states' parabolas cross 1.1 eV up, which is the classical barrier to capture without light. Any error in HSE06's gap passes into these energies. Stiff modes rule the phonons' mean energy, so the Huang–Rhys factor is a lower bound. In our tests in GaN, this method's emission peaks were 0.15 to 0.9 eV too low.", "At a charge of +4 at least one starting structure didn't settle, or rearranged the whole cell, and is left out. At a charge of 0 or above, the vacancy's holes can bond the anions around it in many ways. So further starting structures brought those anions together, or moved one towards the empty site. The most promising new structures, if any, were also relaxed in r²SCAN, and count where it finds them clearly lower. A still lower one isn't ruled out.", "These further numbers aren't settled. A state at a charge of +3 isn't counted, since this method can't put a further, loosely held hole on the same footing as the trapped first one. If it is counted, then by r²SCAN's own states, at +4, +3, +2, +1, 0, −1 and −2, without the trapped one, (+3/+1) lies 0.48 eV above the valence-band top. With the Fermi level at (+2/+1), the uncounted state at a charge of +3 lies 0.12 eV below the two that cross there. That leaves the list of stable charges and the level (+2/+1) unsettled.", "By this method a hole also traps itself in the perfect crystal, by 1.02 eV, so no more than the rest of its depth binds it to the defect.", "These numbers aren't settled, and are only for information. The charges that came out stable are +2, +1, −1 and −2. Counted from the valence-band top, the runs put the level (+2/+1) at 0.42 eV and the level (+1/−1) at 1.16 eV.", "H₂ and O₂ are taken as no richer than at 1000 K and 1 bar, and all else is at 0 K. With the Fermi level less than 3.90 eV below the conduction-band bottom its energy is below zero, so it would form until it had pushed the Fermi level back.", "By this method, the last hole at a charge of +2 is bound hardly more deeply, if at all, than one that traps itself in the perfect crystal, which gains 1.02 eV with its self-interaction avoided. So it may belong or pass to the host, and that charge may not be stable. Only the nearest neighbours are listed, so longer bonds may be left out. HSE06 often makes so wide a gap too narrow, by a few tenths of an eV or, in the widest, by over 2 eV, so levels may lie further from one edge or both than is given, and one just inside the true gap may be missed. The edges' error also passes into the formation energies of charged states, and of those with a shallow or localised carrier."]}, "run_times": {"this_property": ["Our DFT code, r²SCAN single point (19 atoms, 60 k-points): 15 s on 4 vCPUs (Intel Xeon).", "Our DFT code, HSE06 single point with band energies (19 atoms, 36 k-points, bands at 1 k-point): 45 s on 16 vCPUs (Intel Xeon).", "Our DFT code, r²SCAN single point with band energies (19 atoms, 120 k-points, bands at 4 k-points): 6 s on 16 vCPUs (Intel Xeon).", "Our DFT code, r²SCAN DFPT Γ-point phonons, permittivity and Born charges with their ground state (19 atoms, 60 k-points, further k-points of its own for the field's response): 32 s on 16 vCPUs (AMD EPYC).", "pydefect, finite-size charge corrections, 69 runs: 2 to 4 s each on 4 vCPUs, summing to 2.7 min.", "Our DFT code, r²SCAN relaxation of a supercell's atoms, to compare its spins, 4 runs (94 atoms, 1 k-point): from 3.5 min (spin-polarised, 3 steps) to 8.3 min (spin-polarised, 6 steps) on 4 vCPUs (Intel Xeon), summing to 21 min.", "Its runs, timed or not, include those on the perfect crystal, and any on an element, but not those behind its hull of competing phases."]}}